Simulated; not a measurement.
{"material": "amorphous Si₃₅Te₆₅", "nominal_atomic_percent": {"Si": 35.0, "Te": 65.0}, "how_its_cells_were_made": "A learned potential (a NEP) cooled 6 melts of about 100 atoms (starting temperature 1200 K) at 0.7 K/ps, under 0.3 GPa, and another, PET-MAD, annealed them. VASP, in r²SCAN+rVV10 without spin, then relaxed each glass's atoms and volume at 0 K. The melts were cooled under a load, which was chosen to bring six trial glasses near their measured densities. So fast a quench leaves more disorder than a real glass has, and the composition may really crystallise or unmix.", "cell": "Number 3 of 6. One cell's values scatter about the glass's.", "atoms_in_the_cell": {"Si": 35, "Te": 65}, "structure": {"method": "A learned potential's quench, last relaxed in r²SCAN+rVV10 by our DFT code.", "cubic_cell_side_angstrom": 15.192, "positions_angstrom": {"Si": [[5.66, 8.69, 14.51], [7.1, 2.35, 10.73], [14.13, 4.6, 7.81], [3.25, 0.82, 0.06], [3.53, 6.39, 1.71], [10.66, 6.6, 6.82], [14.8, 2.94, 6.29], [12.29, 13.82, 12.43], [2.53, 9.36, 11.7], [13.41, 0.33, 5.01], [7.92, 13.66, 3.81], [12.18, 9.72, 8.57], [11.09, 8.92, 6.66], [11.17, 4.21, 14.47], [5.91, 11.95, 6.84], [4.82, 9.09, 12.32], [11.24, 7.55, 3.27], [2.6, 13.03, 12.99], [4.23, 14.14, 9.38], [6.46, 14.8, 9.24], [10.88, 2.4, 11.97], [3.71, 12.47, 10.97], [0.29, 10.31, 4.1], [7.84, 8.86, 7.97], [1.29, 7.35, 11.45], [1.55, 5.8, 9.66], [3.39, 9.44, 2.35], [11.08, 0.32, 4.79], [14.75, 8.2, 1.87], [9.36, 7.68, 0.18], [12.67, 7.11, 1.37], [3.89, 2.86, 2.94], [8.6, 2.12, 4.54], [0.92, 14.68, 12.78], [4.59, 5.39, 11.48]], "Te": [[0.0, 3.78, 9.98], [10.36, 12.53, 13.46], [4.37, 13.88, 14.6], [5.44, 9.6, 7.77], [14.03, 14.25, 14.21], [6.27, 7.27, 11.27], [10.3, 1.8, 14.35], [7.73, 4.39, 3.85], [5.51, 3.26, 12.46], [0.82, 6.34, 7.23], [3.87, 5.06, 9.09], [8.25, 6.36, 7.67], [14.26, 7.62, 12.37], [2.51, 5.65, 12.9], [12.18, 9.55, 4.5], [13.91, 2.59, 3.99], [14.16, 0.76, 7.39], [2.59, 11.31, 3.78], [1.31, 0.82, 1.68], [3.78, 13.29, 7.04], [6.25, 1.99, 8.36], [10.28, 1.6, 2.76], [8.9, 5.27, 14.77], [6.68, 0.47, 4.7], [0.33, 7.77, 4.2], [5.17, 4.04, 4.79], [1.75, 1.78, 13.44], [4.31, 7.57, 3.78], [5.28, 2.04, 1.0], [14.69, 13.69, 3.92], [2.87, 1.03, 9.69], [0.62, 14.62, 10.26], [7.85, 13.13, 7.98], [5.13, 10.52, 0.94], [11.33, 5.45, 4.68], [11.91, 12.24, 8.77], [14.59, 9.2, 8.15], [12.92, 4.63, 1.08], [2.7, 0.93, 4.07], [8.92, 9.96, 6.02], [6.31, 11.77, 4.32], [1.4, 10.84, 13.51], [5.85, 11.36, 11.82], [8.07, 9.39, 14.06], [10.06, 1.75, 6.61], [11.14, 8.55, 10.57], [14.29, 10.67, 1.84], [10.29, 13.12, 4.61], [1.89, 8.1, 0.57], [11.74, 0.41, 10.69], [10.63, 12.81, 1.02], [12.51, 4.31, 12.34], [11.97, 5.43, 8.66], [2.35, 10.81, 9.67], [14.59, 11.61, 6.1], [13.55, 12.15, 11.01], [11.68, 8.37, 14.64], [5.49, 6.25, 0.07], [2.11, 4.34, 1.83], [1.94, 3.86, 6.15], [7.49, 15.18, 11.52], [8.73, 9.83, 10.14], [9.2, 3.71, 10.61], [8.01, 13.75, 1.29], [8.88, 8.18, 2.58]]}}, "density": {"method": "The volume that VASP's r²SCAN+rVV10 gave after the learned potential's quench.", "known_error": "It was about 4% under the measured density in 32 chalcogenide glasses and films.", "g_per_cm3": 4.39}, "thermal_conductivity": {"method": "Calculated by the harmonic theory of Allen and Feldman, in r²SCAN+rVV10 without spin, by our plane-wave PAW DFT code. That relaxed the cell's atoms again at its volume, to 0.003 eV/Å, and found its force constants by perturbation theory, at 300 eV and Γ. They were interpolated to 4×4×4 wavevectors, with the long-ranged forces of the Born charges. A mode's diffusivity sums its couplings to the others by the heat flux, and we gave that sum's delta function a Gaussian's standard deviation of 0.35 meV, which is four spacings of the lower half of the modes. The modes have Bose–Einstein statistics, and the structure is frozen at every temperature. Anharmonicity, the long free paths of sound waves, any electrons' heat and a film's interfaces are left out.", "known_error": "It usually reads low, and it failed its check on changes. For about 35 chalcogenide glasses and films at room temperature, it gave a median of about 0.75 of the measured value, and 0.6 to 1.15 for eight in ten. Most bulk selenides read about 0.7, as did Ge₂Sb₂Te₅, the best-measured film, while one laboratory's films and two Te-rich glasses mostly read high. It followed the changes among bulk Ge–Ga–Se glasses, but among like tellurides it did worse than assuming none. Other temperatures are unchecked, and many such glasses soften or crystallise below 600 K.", "at_300_k_w_per_m_k": 0.121, "along_x_y_and_z_at_300_k_w_per_m_k": [0.124, 0.127, 0.114], "by_temperature_w_per_m_k": {"100 K": 0.107, "150 K": 0.114, "200 K": 0.118, "250 K": 0.12, "300 K": 0.121, "400 K": 0.123, "500 K": 0.124, "600 K": 0.124}}, "dielectric_response": {"method": "Perturbation theory in r²SCAN+rVV10 by our DFT code, on one shifted k-point, with the ions' part from the harmonic modes at Γ. One soft mode can dominate that part in a cell.", "known_error": "These weren't checked against measurements, and defect levels in a quenched cell's gap can inflate them. In 99 chalcogenide cells the electronic constant was a median 6% above that of a method in VASP, and the static one 9%.", "electronic_dielectric_constant": 8.83, "static_dielectric_constant": 13.1, "mean_born_charges_e": {"Si": 1.65, "Te": -0.89}}, "run_times": ["r²SCAN+rVV10 relaxation, perturbation theory with a field and Allen–Feldman sums in our DFT code (100 atoms): 1,034 s on 16 vCPUs (AMD EPYC)."]}